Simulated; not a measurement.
{"series": "Ions by the loss of Br from WCl₄₋ₙBrₙ, in the gas", "what_changes": "the number of Cl ligands that Br replaces, n", "about": "These values are gathered from the members' own records, and the series may have further members that aren't given here. A pair of members is compared in the methods that have both. The methods disagree on it if two put it in opposite orders, each by more than any stated margin, and it's otherwise too close to tell if one is within that margin. Signs are counted likewise. A percentage is null where the mean size is within the margin. Agreement between methods doesn't show that they're right.", "quantities": [{"quantity": "the threshold at 0 K of dissociative attachment, with the electron on what is lost, in eV", "methods_and_checks": ["A threshold is the least energy that an electron has to bring for the parts at rest, with no barrier or resonance calculated, and a negative one means that the step gives out energy. Single points in PySCF, in a triple-zeta basis with diffuse functions (quadruple zeta for CCSD(T)), on ωB97X-D3(BJ) structures, with a shared spin–orbit shift and, unless the value is vertical, zero-point energy. A member may never have been made. Each ion has the lowest form that any start reached. Other isomers weren't searched for, and may lie lower. Thresholds of attachment aren't checked against measurements."], "members": [{"member": "e⁻ + WCl3Br → WCl3 + Br⁻", "ωB97M-V": -0.13, "PBE0-D3(BJ)": -0.01, "r²SCAN-D4": 0.1, "B2GP-PLYP-D3(BJ)": 0.13, "CCSD(T)": -0.13}, {"member": "e⁻ + WCl2Br2 → WCl2Br + Br⁻", "ωB97M-V": -0.11, "PBE0-D3(BJ)": 0.01, "r²SCAN-D4": 0.13, "B2GP-PLYP-D3(BJ)": 0.17, "CCSD(T)": -0.11}, {"member": "e⁻ + WClBr3 → WClBr2 + Br⁻", "ωB97M-V": -0.1, "PBE0-D3(BJ)": 0.03, "r²SCAN-D4": 0.14, "B2GP-PLYP-D3(BJ)": 0.2, "CCSD(T)": -0.09}, {"member": "e⁻ + WBr4 → WBr3 + Br⁻", "ωB97M-V": -0.09, "PBE0-D3(BJ)": 0.05, "r²SCAN-D4": 0.16, "B2GP-PLYP-D3(BJ)": 0.23, "CCSD(T)": -0.07}], "agreement": {"margin": 0.05, "all methods": {"on_each_member's_sign": {"agree": 0, "disagree": 4}, "on_each_pair's_order": {"agree": 0, "disagree": 0, "too_close_to_tell": 6}}, "PBE0-D3(BJ) against ωB97M-V": {"on_each_member's_sign": {"agree": 0, "disagree": 0, "too_close_to_tell": 4}, "on_each_pair's_order": {"agree": 0, "disagree": 0, "too_close_to_tell": 6}, "mean_difference": 0.128, "mean_absolute_difference_as_percent_of_the_mean_size": 118.6, "mean_absolute_difference_in_changes_between_members_as_percent_of_their_mean_size": null}, "r²SCAN-D4 against ωB97M-V": {"on_each_member's_sign": {"agree": 0, "disagree": 4}, "on_each_pair's_order": {"agree": 0, "disagree": 0, "too_close_to_tell": 6}, "mean_difference": 0.24, "mean_absolute_difference_as_percent_of_the_mean_size": 223.3, "mean_absolute_difference_in_changes_between_members_as_percent_of_their_mean_size": null}, "B2GP-PLYP-D3(BJ) against ωB97M-V": {"on_each_member's_sign": {"agree": 0, "disagree": 4}, "on_each_pair's_order": {"agree": 0, "disagree": 0, "too_close_to_tell": 6}, "mean_difference": 0.29, "mean_absolute_difference_as_percent_of_the_mean_size": 269.8, "mean_absolute_difference_in_changes_between_members_as_percent_of_their_mean_size": null}, "CCSD(T) against ωB97M-V": {"on_each_member's_sign": {"agree": 4, "disagree": 0}, "on_each_pair's_order": {"agree": 0, "disagree": 0, "too_close_to_tell": 6}, "mean_difference": 0.0075, "mean_absolute_difference_as_percent_of_the_mean_size": 7.0, "mean_absolute_difference_in_changes_between_members_as_percent_of_their_mean_size": null}}}, {"quantity": "the threshold at 0 K of dissociative ionisation, in eV", "methods_and_checks": ["A threshold is the least energy that an electron has to bring for the parts at rest, with no barrier or resonance calculated, and a negative one means that the step gives out energy. Single points in PySCF, in a triple-zeta basis with diffuse functions (quadruple zeta for CCSD(T)), on ωB97X-D3(BJ) structures, with a shared spin–orbit shift and, unless the value is vertical, zero-point energy. A member may never have been made. Each ion has the lowest form that any start reached. Other isomers weren't searched for, and may lie lower. The check that follows covers only the members that are marked as within it. On 16 measured thresholds of dissociative ionisation (of halomethanes, three hydrides and three carbonyls), ωB97M-V is off by a mean of 0.25 eV (2.1%), which passes the limit of 3% that was set beforehand, as do its trends."], "members": [{"member": "e⁻ + WCl3Br → WCl3⁺ + Br + 2 e⁻", "note": "The singlet of WCl3⁺ lies too close to its triplet to be sure of its spin.", "ωB97M-V": 11.41, "PBE0-D3(BJ)": 11.48, "r²SCAN-D4": 11.5, "B2GP-PLYP-D3(BJ)": 11.5, "CCSD(T)": 11.38}, {"member": "e⁻ + WCl2Br2 → WCl2Br⁺ + Br + 2 e⁻", "note": "The singlet of WCl2Br⁺ lies too close to its triplet to be sure of its spin.", "ωB97M-V": 11.34, "PBE0-D3(BJ)": 11.4, "r²SCAN-D4": 11.42, "B2GP-PLYP-D3(BJ)": 11.42, "CCSD(T)": 11.3}, {"member": "e⁻ + WClBr3 → WClBr2⁺ + Br + 2 e⁻", "note": "The singlet of WClBr2⁺ lies too close to its triplet to be sure of its spin.", "ωB97M-V": 11.28, "PBE0-D3(BJ)": 11.32, "r²SCAN-D4": 11.34, "B2GP-PLYP-D3(BJ)": 11.35, "CCSD(T)": 11.23}, {"member": "e⁻ + WBr4 → WBr3⁺ + Br + 2 e⁻", "note": "The singlet of WBr3⁺ lies too close to its triplet to be sure of its spin.", "ωB97M-V": 11.24, "PBE0-D3(BJ)": 11.26, "r²SCAN-D4": 11.28, "B2GP-PLYP-D3(BJ)": 11.28, "CCSD(T)": 11.17}], "agreement": {"margin": 0.05, "all methods": {"on_each_member's_sign": {"agree": 4, "disagree": 0}, "on_each_pair's_order": {"agree": 5, "disagree": 0, "too_close_to_tell": 1}}, "PBE0-D3(BJ) against ωB97M-V": {"on_each_member's_sign": {"agree": 4, "disagree": 0}, "on_each_pair's_order": {"agree": 5, "disagree": 0, "too_close_to_tell": 1}, "mean_difference": 0.0475, "mean_absolute_difference_as_percent_of_the_mean_size": 0.4, "mean_absolute_difference_in_changes_between_members_as_percent_of_their_mean_size": 29.8}, "r²SCAN-D4 against ωB97M-V": {"on_each_member's_sign": {"agree": 4, "disagree": 0}, "on_each_pair's_order": {"agree": 5, "disagree": 0, "too_close_to_tell": 1}, "mean_difference": 0.0675, "mean_absolute_difference_as_percent_of_the_mean_size": 0.6, "mean_absolute_difference_in_changes_between_members_as_percent_of_their_mean_size": 29.8}, "B2GP-PLYP-D3(BJ) against ωB97M-V": {"on_each_member's_sign": {"agree": 4, "disagree": 0}, "on_each_pair's_order": {"agree": 5, "disagree": 0, "too_close_to_tell": 1}, "mean_difference": 0.07, "mean_absolute_difference_as_percent_of_the_mean_size": 0.6, "mean_absolute_difference_in_changes_between_members_as_percent_of_their_mean_size": 28.1}, "CCSD(T) against ωB97M-V": {"on_each_member's_sign": {"agree": 4, "disagree": 0}, "on_each_pair's_order": {"agree": 5, "disagree": 0, "too_close_to_tell": 1}, "mean_difference": -0.0475, "mean_absolute_difference_as_percent_of_the_mean_size": 0.4, "mean_absolute_difference_in_changes_between_members_as_percent_of_their_mean_size": 22.8}}}, {"quantity": "the threshold at 0 K of dissociative attachment, with the electron on what remains, in eV", "methods_and_checks": ["A threshold is the least energy that an electron has to bring for the parts at rest, with no barrier or resonance calculated, and a negative one means that the step gives out energy. Single points in PySCF, in a triple-zeta basis with diffuse functions (quadruple zeta for CCSD(T)), on ωB97X-D3(BJ) structures, with a shared spin–orbit shift and, unless the value is vertical, zero-point energy. A member may never have been made. Each ion has the lowest form that any start reached. Other isomers weren't searched for, and may lie lower. Thresholds of attachment aren't checked against measurements."], "members": [{"member": "e⁻ + WCl3Br → WCl3⁻ + Br", "ωB97M-V": 1.26, "PBE0-D3(BJ)": 1.47, "r²SCAN-D4": 1.7, "B2GP-PLYP-D3(BJ)": 1.62, "CCSD(T)": 1.28}, {"member": "e⁻ + WCl2Br2 → WCl2Br⁻ + Br", "ωB97M-V": 1.17, "PBE0-D3(BJ)": 1.4, "r²SCAN-D4": 1.64, "B2GP-PLYP-D3(BJ)": 1.58, "CCSD(T)": 1.21}, {"member": "e⁻ + WClBr3 → WClBr2⁻ + Br", "ωB97M-V": 1.09, "PBE0-D3(BJ)": 1.34, "r²SCAN-D4": 1.58, "B2GP-PLYP-D3(BJ)": 1.54, "CCSD(T)": 1.14}, {"member": "e⁻ + WBr4 → WBr3⁻ + Br", "ωB97M-V": 1.03, "PBE0-D3(BJ)": 1.29, "r²SCAN-D4": 1.53, "B2GP-PLYP-D3(BJ)": 1.51, "CCSD(T)": 1.09}], "agreement": {"margin": 0.05, "all methods": {"on_each_member's_sign": {"agree": 4, "disagree": 0}, "on_each_pair's_order": {"agree": 3, "disagree": 0, "too_close_to_tell": 3}}, "PBE0-D3(BJ) against ωB97M-V": {"on_each_member's_sign": {"agree": 4, "disagree": 0}, "on_each_pair's_order": {"agree": 5, "disagree": 0, "too_close_to_tell": 1}, "mean_difference": 0.237, "mean_absolute_difference_as_percent_of_the_mean_size": 20.9, "mean_absolute_difference_in_changes_between_members_as_percent_of_their_mean_size": 22.1}, "r²SCAN-D4 against ωB97M-V": {"on_each_member's_sign": {"agree": 4, "disagree": 0}, "on_each_pair's_order": {"agree": 5, "disagree": 0, "too_close_to_tell": 1}, "mean_difference": 0.475, "mean_absolute_difference_as_percent_of_the_mean_size": 41.8, "mean_absolute_difference_in_changes_between_members_as_percent_of_their_mean_size": 26.0}, "B2GP-PLYP-D3(BJ) against ωB97M-V": {"on_each_member's_sign": {"agree": 4, "disagree": 0}, "on_each_pair's_order": {"agree": 3, "disagree": 0, "too_close_to_tell": 3}, "mean_difference": 0.425, "mean_absolute_difference_as_percent_of_the_mean_size": 37.4, "mean_absolute_difference_in_changes_between_members_as_percent_of_their_mean_size": 51.9}, "CCSD(T) against ωB97M-V": {"on_each_member's_sign": {"agree": 4, "disagree": 0}, "on_each_pair's_order": {"agree": 5, "disagree": 0, "too_close_to_tell": 1}, "mean_difference": 0.0425, "mean_absolute_difference_as_percent_of_the_mean_size": 3.7, "mean_absolute_difference_in_changes_between_members_as_percent_of_their_mean_size": 16.9}}}]}